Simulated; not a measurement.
{"series": "A free film of ZrO2 with faces that come from the fluorite cube's {110}, 12 layers of cations thick, at its crystal's own lattice, bare", "what_changes": "the phase and its face", "about": "These values are gathered from the members' own records, and the series may have further members that aren't given here. A pair of members is compared in the methods that have both. The methods disagree on it if two put it in opposite orders, each by more than any stated margin, and it's otherwise too close to tell if one is within that margin. Signs are counted likewise. A percentage is null where the mean size is within the margin. Agreement between methods doesn't show that they're right.", "quantities": [{"quantity": "the mean surface energy of its two faces, in J/m²", "methods_and_checks": ["Single points, in VASP unless another code is named, on r²SCAN+rVV10 structures that the learned potential PET-MAD searched, at 0 K with static nuclei. One-shot HSE06 is HSE06's energy and levels on r²SCAN+rVV10's orbitals, without self-consistency. r²SCAN+rVV10's bare surface energies, as means over Wulff shapes, against 17 measured on oxides, nearly all by calorimetry on powders: 28% off on average (our mark is 25%), and 7 are too large in size; the changes between them are 79% off (mark 50%), and 37 of 49 go the right way. This missed our marks. The measurements disagree too: monoclinic ZrO2 has 3.45 J/m² by its heat of solution (Radha et al., 2009), and 1.93 by that of adsorbing water (Drazin and Castro, 2015). r²SCAN+rVV10's shifts of the outer atoms, against 18 from diffraction on TiO2, Al2O3, MgO and ZnO: 64% off on average (our mark is 40%), and 12 are too large in size; 16 of 18 have the right sign. This missed our marks. A search with twice the effort, from another seed, found a lower form, by over 0.02 J/m², in 0 of 40 bare films that keep their phase. The largest gain was 0.00 J/m², or 0% of their mean surface energy. The records give the forms so found, but a film with no such start may have missed as much."], "members": [{"member": "antipolar orthorhombic (Pbca), (011)", "note": "It was cut through a plane of cations, which left at least one face grooved or stepped, with its outer plane only partly filled. Its layers here are equal groups of cations in order of their heights as cut, and one may span two planes.", "r²SCAN+rVV10": 1.804, "r²SCAN": 1.539, "PBEsol": 1.447, "LDA": 1.704, "one-shot HSE06": 1.411}, {"member": "antipolar orthorhombic (Pbca), (201)", "r²SCAN+rVV10": 1.764, "r²SCAN": 1.526, "PBEsol": 1.441, "LDA": 1.687, "one-shot HSE06": 1.442}, {"member": "antipolar orthorhombic (Pbca), (210)", "r²SCAN+rVV10": 1.874, "r²SCAN": 1.635, "PBEsol": 1.505, "LDA": 1.703, "one-shot HSE06": 1.506, "PBEsol in Quantum ESPRESSO": 1.521}, {"member": "cubic (Fm-3m), (110)", "note": "It keeps its phase only while its symmetry is held.", "r²SCAN+rVV10": 1.756, "r²SCAN": 1.508, "PBEsol": 1.415, "LDA": 1.652, "one-shot HSE06": 1.42}, {"member": "monoclinic (P2₁/c), (-101)", "r²SCAN+rVV10": 1.653, "r²SCAN": 1.464, "PBEsol": 1.341, "LDA": 1.517, "one-shot HSE06": 1.366}, {"member": "monoclinic (P2₁/c), (011)", "r²SCAN+rVV10": 1.802, "r²SCAN": 1.589, "PBEsol": 1.491, "LDA": 1.691, "one-shot HSE06": 1.486, "PBEsol in Quantum ESPRESSO": 1.506}, {"member": "monoclinic (P2₁/c), (101)", "r²SCAN+rVV10": 1.937, "r²SCAN": 1.702, "PBEsol": 1.612, "LDA": 1.855, "one-shot HSE06": 1.575}, {"member": "monoclinic (P2₁/c), (110)", "r²SCAN+rVV10": 1.716, "r²SCAN": 1.495, "PBEsol": 1.375, "LDA": 1.565, "one-shot HSE06": 1.375}, {"member": "non-polar orthorhombic (Pbcn), (011)", "note": "A film that we count as having left this phase is 0.27 J/m² lower in r²SCAN+rVV10. ZrO2's free Pbcn crystal isn't quite a minimum in r²SCAN+rVV10. Any faces with which it leaves its phase are passed over, so its faces needn't be those that it has at other thicknesses.", "r²SCAN+rVV10": 1.934, "r²SCAN": 1.704, "PBEsol": 1.58, "LDA": 1.822, "one-shot HSE06": 1.573}, {"member": "non-polar orthorhombic (Pbcn), (101)", "note": "It has left its phase, as it was cut. ZrO2's free Pbcn crystal isn't quite a minimum in r²SCAN+rVV10. A further search with PET-MAD did find a form that passes our marks. We set that aside, since its surface energy is well above like films'."}, {"member": "polar orthorhombic (Pca2₁), (011)", "note": "A film that we count as having left this phase is 0.49 J/m² lower in r²SCAN+rVV10. Its faces have over 11 μC/cm² of uncancelled charge. Any faces with which it leaves its phase are passed over, so its faces needn't be those that it has at other thicknesses."}, {"member": "polar orthorhombic (Pca2₁), (101)", "note": "It has left its phase, as it was cut, and its middle fits the polar orthorhombic (Pca2₁) crystal."}, {"member": "polar orthorhombic (Pca2₁), (110)", "r²SCAN+rVV10": 1.889, "r²SCAN": 1.656, "PBEsol": 1.53, "LDA": 1.726, "one-shot HSE06": 1.533}, {"member": "tetragonal (P4₂/nmc), (100)", "r²SCAN+rVV10": 1.643, "r²SCAN": 1.375, "PBEsol": 1.263, "LDA": 1.532, "one-shot HSE06": 1.236}, {"member": "tetragonal (P4₂/nmc), (112)", "note": "A film that we count as having left this phase is 0.14 J/m² lower in r²SCAN+rVV10. Any faces with which it leaves its phase are passed over, so its faces needn't be those that it has at other thicknesses.", "r²SCAN+rVV10": 1.908, "r²SCAN": 1.656, "PBEsol": 1.563, "LDA": 1.831, "one-shot HSE06": 1.535}], "agreement": {"margin": 0.02, "all methods": {"on_each_member's_sign": {"agree": 12, "disagree": 0}, "on_each_pair's_order": {"agree": 51, "disagree": 1, "too_close_to_tell": 14}}, "r²SCAN against r²SCAN+rVV10": {"on_each_member's_sign": {"agree": 12, "disagree": 0}, "on_each_pair's_order": {"agree": 58, "disagree": 0, "too_close_to_tell": 8}, "mean_difference": -0.236, "mean_absolute_difference_as_percent_of_the_mean_size": 13.1, "mean_absolute_difference_in_changes_between_members_as_percent_of_their_mean_size": 20.5}, "PBEsol against r²SCAN+rVV10": {"on_each_member's_sign": {"agree": 12, "disagree": 0}, "on_each_pair's_order": {"agree": 57, "disagree": 0, "too_close_to_tell": 9}, "mean_difference": -0.343, "mean_absolute_difference_as_percent_of_the_mean_size": 19.0, "mean_absolute_difference_in_changes_between_members_as_percent_of_their_mean_size": 21.3}, "LDA against r²SCAN+rVV10": {"on_each_member's_sign": {"agree": 12, "disagree": 0}, "on_each_pair's_order": {"agree": 54, "disagree": 0, "too_close_to_tell": 12}, "mean_difference": -0.116, "mean_absolute_difference_as_percent_of_the_mean_size": 6.4, "mean_absolute_difference_in_changes_between_members_as_percent_of_their_mean_size": 30.8}, "one-shot HSE06 against r²SCAN+rVV10": {"on_each_member's_sign": {"agree": 12, "disagree": 0}, "on_each_pair's_order": {"agree": 56, "disagree": 1, "too_close_to_tell": 9}, "mean_difference": -0.352, "mean_absolute_difference_as_percent_of_the_mean_size": 19.5, "mean_absolute_difference_in_changes_between_members_as_percent_of_their_mean_size": 32.1}, "PBEsol in Quantum ESPRESSO against r²SCAN+rVV10": {"on_each_member's_sign": {"agree": 2, "disagree": 0}, "on_each_pair's_order": {"agree": 0, "disagree": 0, "too_close_to_tell": 1}, "mean_difference": -0.325, "mean_absolute_difference_as_percent_of_the_mean_size": 17.7, "mean_absolute_difference_in_changes_between_members_as_percent_of_their_mean_size": 79.2}}}, {"quantity": "the film's energy over the compound's usual crystal, in meV per cation", "methods_and_checks": ["Single points, in VASP unless another code is named, on r²SCAN+rVV10 structures that the learned potential PET-MAD searched, at 0 K with static nuclei. One-shot HSE06 is HSE06's energy and levels on r²SCAN+rVV10's orbitals, without self-consistency. r²SCAN+rVV10's bare surface energies, as means over Wulff shapes, against 17 measured on oxides, nearly all by calorimetry on powders: 28% off on average (our mark is 25%), and 7 are too large in size; the changes between them are 79% off (mark 50%), and 37 of 49 go the right way. This missed our marks. The measurements disagree too: monoclinic ZrO2 has 3.45 J/m² by its heat of solution (Radha et al., 2009), and 1.93 by that of adsorbing water (Drazin and Castro, 2015). r²SCAN+rVV10's shifts of the outer atoms, against 18 from diffraction on TiO2, Al2O3, MgO and ZnO: 64% off on average (our mark is 40%), and 12 are too large in size; 16 of 18 have the right sign. This missed our marks. A search with twice the effort, from another seed, found a lower form, by over 0.02 J/m², in 0 of 40 bare films that keep their phase. The largest gain was 0.00 J/m², or 0% of their mean surface energy. The records give the forms so found, but a film with no such start may have missed as much."], "members": [{"member": "antipolar orthorhombic (Pbca), (011)", "note": "It was cut through a plane of cations, which left at least one face grooved or stepped, with its outer plane only partly filled. Its layers here are equal groups of cations in order of their heights as cut, and one may span two planes.", "r²SCAN+rVV10": 366.7, "r²SCAN": 334.6, "PBEsol": 318.4, "LDA": 352.9, "one-shot HSE06": 325.0}, {"member": "antipolar orthorhombic (Pbca), (201)", "r²SCAN+rVV10": 366.5, "r²SCAN": 338.6, "PBEsol": 323.4, "LDA": 356.8, "one-shot HSE06": 336.9}, {"member": "antipolar orthorhombic (Pbca), (210)", "r²SCAN+rVV10": 382.0, "r²SCAN": 354.8, "PBEsol": 330.9, "LDA": 354.4, "one-shot HSE06": 344.5}, {"member": "cubic (Fm-3m), (110)", "note": "It keeps its phase only while its symmetry is held.", "r²SCAN+rVV10": 471.4, "r²SCAN": 453.8, "PBEsol": 411.8, "LDA": 408.5, "one-shot HSE06": 444.0}, {"member": "monoclinic (P2₁/c), (-101)", "r²SCAN+rVV10": 304.2, "r²SCAN": 269.4, "PBEsol": 246.7, "LDA": 279.2, "one-shot HSE06": 251.4}, {"member": "monoclinic (P2₁/c), (011)", "r²SCAN+rVV10": 355.6, "r²SCAN": 313.5, "PBEsol": 294.1, "LDA": 333.6, "one-shot HSE06": 293.2}, {"member": "monoclinic (P2₁/c), (101)", "r²SCAN+rVV10": 418.2, "r²SCAN": 367.5, "PBEsol": 348.1, "LDA": 400.6, "one-shot HSE06": 340.1}, {"member": "monoclinic (P2₁/c), (110)", "r²SCAN+rVV10": 344.0, "r²SCAN": 299.7, "PBEsol": 275.6, "LDA": 313.7, "one-shot HSE06": 275.6}, {"member": "non-polar orthorhombic (Pbcn), (011)", "note": "A film that we count as having left this phase is 0.27 J/m² lower in r²SCAN+rVV10. ZrO2's free Pbcn crystal isn't quite a minimum in r²SCAN+rVV10. Any faces with which it leaves its phase are passed over, so its faces needn't be those that it has at other thicknesses.", "r²SCAN+rVV10": 529.0, "r²SCAN": 466.5, "PBEsol": 475.2, "LDA": 562.3, "one-shot HSE06": 423.0}, {"member": "non-polar orthorhombic (Pbcn), (101)", "note": "It has left its phase, as it was cut. ZrO2's free Pbcn crystal isn't quite a minimum in r²SCAN+rVV10. A further search with PET-MAD did find a form that passes our marks. We set that aside, since its surface energy is well above like films'.", "r²SCAN+rVV10": 410.3, "r²SCAN": 351.7, "PBEsol": 348.8, "LDA": 429.6, "one-shot HSE06": 342.4}, {"member": "polar orthorhombic (Pca2₁), (011)", "note": "A film that we count as having left this phase is 0.49 J/m² lower in r²SCAN+rVV10. Its faces have over 11 μC/cm² of uncancelled charge. Any faces with which it leaves its phase are passed over, so its faces needn't be those that it has at other thicknesses.", "r²SCAN+rVV10": 458.4, "r²SCAN": 424.2, "PBEsol": 405.0, "LDA": 441.9, "one-shot HSE06": 412.1}, {"member": "polar orthorhombic (Pca2₁), (101)", "note": "It has left its phase, as it was cut, and its middle fits the polar orthorhombic (Pca2₁) crystal.", "r²SCAN+rVV10": 403.1, "r²SCAN": 374.1, "PBEsol": 350.5, "LDA": 374.3, "one-shot HSE06": 362.2}, {"member": "polar orthorhombic (Pca2₁), (110)", "r²SCAN+rVV10": 399.9, "r²SCAN": 370.1, "PBEsol": 348.0, "LDA": 373.8, "one-shot HSE06": 358.8}, {"member": "tetragonal (P4₂/nmc), (100)", "r²SCAN+rVV10": 380.6, "r²SCAN": 347.4, "PBEsol": 324.5, "LDA": 352.8, "one-shot HSE06": 337.2}, {"member": "tetragonal (P4₂/nmc), (112)", "note": "A film that we count as having left this phase is 0.14 J/m² lower in r²SCAN+rVV10. Any faces with which it leaves its phase are passed over, so its faces needn't be those that it has at other thicknesses.", "r²SCAN+rVV10": 427.9, "r²SCAN": 398.3, "PBEsol": 379.3, "LDA": 407.0, "one-shot HSE06": 392.0}], "agreement": {"margin": 3.0, "all methods": {"on_each_member's_sign": {"agree": 15, "disagree": 0}, "on_each_pair's_order": {"agree": 85, "disagree": 12, "too_close_to_tell": 8}}, "r²SCAN against r²SCAN+rVV10": {"on_each_member's_sign": {"agree": 15, "disagree": 0}, "on_each_pair's_order": {"agree": 98, "disagree": 4, "too_close_to_tell": 3}, "mean_difference": -36.9, "mean_absolute_difference_as_percent_of_the_mean_size": 9.2, "mean_absolute_difference_in_changes_between_members_as_percent_of_their_mean_size": 21.8}, "PBEsol against r²SCAN+rVV10": {"on_each_member's_sign": {"agree": 15, "disagree": 0}, "on_each_pair's_order": {"agree": 96, "disagree": 0, "too_close_to_tell": 9}, "mean_difference": -55.8, "mean_absolute_difference_as_percent_of_the_mean_size": 13.9, "mean_absolute_difference_in_changes_between_members_as_percent_of_their_mean_size": 13.5}, "LDA against r²SCAN+rVV10": {"on_each_member's_sign": {"agree": 15, "disagree": 0}, "on_each_pair's_order": {"agree": 93, "disagree": 5, "too_close_to_tell": 7}, "mean_difference": -18.4, "mean_absolute_difference_as_percent_of_the_mean_size": 6.3, "mean_absolute_difference_in_changes_between_members_as_percent_of_their_mean_size": 35.3}, "one-shot HSE06 against r²SCAN+rVV10": {"on_each_member's_sign": {"agree": 15, "disagree": 0}, "on_each_pair's_order": {"agree": 93, "disagree": 6, "too_close_to_tell": 6}, "mean_difference": -52.0, "mean_absolute_difference_as_percent_of_the_mean_size": 13.0, "mean_absolute_difference_in_changes_between_members_as_percent_of_their_mean_size": 36.5}}}, {"quantity": "the film's gap, in eV", "methods_and_checks": ["Single points, in VASP unless another code is named, on r²SCAN+rVV10 structures that the learned potential PET-MAD searched, at 0 K with static nuclei. One-shot HSE06 is HSE06's energy and levels on r²SCAN+rVV10's orbitals, without self-consistency. The crystals' ionisation energies in HSE06, one-shot or self-consistent, against 9 from photoemission on oxides and GaN: 7% off on average (our mark is 10%), and 3 are too large in size; the changes between them are 71% off (mark 50%), and 24 of 27 go the right way. This missed our marks. A search with twice the effort, from another seed, found a lower form, by over 0.02 J/m², in 0 of 40 bare films that keep their phase. The largest gain was 0.00 J/m², or 0% of their mean surface energy. The records give the forms so found, but a film with no such start may have missed as much. One-shot gaps are wider than self-consistent ones by 10% in TiO2, 32% in CeO2, and within 5% of them in our other compounds that had both."], "members": [{"member": "antipolar orthorhombic (Pbca), (011)", "note": "It was cut through a plane of cations, which left at least one face grooved or stepped, with its outer plane only partly filled. Its layers here are equal groups of cations in order of their heights as cut, and one may span two planes.", "r²SCAN+rVV10": 3.91, "one-shot HSE06": 5.12}, {"member": "antipolar orthorhombic (Pbca), (201)", "r²SCAN+rVV10": 4.07, "one-shot HSE06": 5.25}, {"member": "antipolar orthorhombic (Pbca), (210)", "r²SCAN+rVV10": 3.97, "one-shot HSE06": 5.18}, {"member": "cubic (Fm-3m), (110)", "note": "It keeps its phase only while its symmetry is held.", "r²SCAN+rVV10": 3.44, "one-shot HSE06": 4.62}, {"member": "monoclinic (P2₁/c), (-101)", "r²SCAN+rVV10": 4.23, "one-shot HSE06": 5.42}, {"member": "monoclinic (P2₁/c), (011)", "r²SCAN+rVV10": 4.18, "one-shot HSE06": 5.36}, {"member": "monoclinic (P2₁/c), (101)", "r²SCAN+rVV10": 4.27, "one-shot HSE06": 5.44}, {"member": "monoclinic (P2₁/c), (110)", "r²SCAN+rVV10": 4.15, "one-shot HSE06": 5.32}, {"member": "non-polar orthorhombic (Pbcn), (011)", "note": "A film that we count as having left this phase is 0.27 J/m² lower in r²SCAN+rVV10. ZrO2's free Pbcn crystal isn't quite a minimum in r²SCAN+rVV10. Any faces with which it leaves its phase are passed over, so its faces needn't be those that it has at other thicknesses.", "r²SCAN+rVV10": 4.67, "one-shot HSE06": 5.89}, {"member": "non-polar orthorhombic (Pbcn), (101)", "note": "It has left its phase, as it was cut. ZrO2's free Pbcn crystal isn't quite a minimum in r²SCAN+rVV10. A further search with PET-MAD did find a form that passes our marks. We set that aside, since its surface energy is well above like films'.", "r²SCAN+rVV10": 4.35, "one-shot HSE06": 5.55}, {"member": "polar orthorhombic (Pca2₁), (011)", "note": "A film that we count as having left this phase is 0.49 J/m² lower in r²SCAN+rVV10. Its faces have over 11 μC/cm² of uncancelled charge. Any faces with which it leaves its phase are passed over, so its faces needn't be those that it has at other thicknesses.", "r²SCAN+rVV10": 1.97, "one-shot HSE06": 3.15}, {"member": "polar orthorhombic (Pca2₁), (101)", "note": "It has left its phase, as it was cut, and its middle fits the polar orthorhombic (Pca2₁) crystal.", "r²SCAN+rVV10": 3.95, "one-shot HSE06": 5.14}, {"member": "polar orthorhombic (Pca2₁), (110)", "r²SCAN+rVV10": 3.98, "one-shot HSE06": 5.17}, {"member": "tetragonal (P4₂/nmc), (100)", "r²SCAN+rVV10": 3.97, "one-shot HSE06": 5.15}, {"member": "tetragonal (P4₂/nmc), (112)", "note": "A film that we count as having left this phase is 0.14 J/m² lower in r²SCAN+rVV10. Any faces with which it leaves its phase are passed over, so its faces needn't be those that it has at other thicknesses.", "r²SCAN+rVV10": 3.93, "one-shot HSE06": 5.16}], "agreement": {"margin": 0.05, "one-shot HSE06 against r²SCAN+rVV10": {"on_each_member's_sign": {"agree": 15, "disagree": 0}, "on_each_pair's_order": {"agree": 88, "disagree": 0, "too_close_to_tell": 17}, "mean_difference": 1.19, "mean_absolute_difference_as_percent_of_the_mean_size": 30.3, "mean_absolute_difference_in_changes_between_members_as_percent_of_their_mean_size": 3.8}}}, {"quantity": "the crystal's ionisation energy through the film's faces, as their mean, in eV", "methods_and_checks": ["Single points, in VASP unless another code is named, on r²SCAN+rVV10 structures that the learned potential PET-MAD searched, at 0 K with static nuclei. One-shot HSE06 is HSE06's energy and levels on r²SCAN+rVV10's orbitals, without self-consistency. The crystals' ionisation energies in HSE06, one-shot or self-consistent, against 9 from photoemission on oxides and GaN: 7% off on average (our mark is 10%), and 3 are too large in size; the changes between them are 71% off (mark 50%), and 24 of 27 go the right way. This missed our marks. A search with twice the effort, from another seed, found a lower form, by over 0.02 J/m², in 0 of 40 bare films that keep their phase. The largest gain was 0.00 J/m², or 0% of their mean surface energy. The records give the forms so found, but a film with no such start may have missed as much. One-shot gaps are wider than self-consistent ones by 10% in TiO2, 32% in CeO2, and within 5% of them in our other compounds that had both."], "members": [{"member": "antipolar orthorhombic (Pbca), (011)", "note": "It was cut through a plane of cations, which left at least one face grooved or stepped, with its outer plane only partly filled. Its layers here are equal groups of cations in order of their heights as cut, and one may span two planes.", "r²SCAN+rVV10": 7.08, "one-shot HSE06": 7.83}, {"member": "antipolar orthorhombic (Pbca), (201)", "r²SCAN+rVV10": 6.31, "one-shot HSE06": 7.06}, {"member": "antipolar orthorhombic (Pbca), (210)", "r²SCAN+rVV10": 6.26, "one-shot HSE06": 7.01}, {"member": "cubic (Fm-3m), (110)", "note": "It keeps its phase only while its symmetry is held.", "r²SCAN+rVV10": 5.62, "one-shot HSE06": 6.31}, {"member": "monoclinic (P2₁/c), (-101)", "r²SCAN+rVV10": 6.54, "one-shot HSE06": 7.27}, {"member": "monoclinic (P2₁/c), (011)", "r²SCAN+rVV10": 6.28, "one-shot HSE06": 7.01}, {"member": "monoclinic (P2₁/c), (101)", "r²SCAN+rVV10": 6.16, "one-shot HSE06": 6.9}, {"member": "monoclinic (P2₁/c), (110)", "r²SCAN+rVV10": 6.12, "one-shot HSE06": 6.85}, {"member": "non-polar orthorhombic (Pbcn), (011)", "note": "A film that we count as having left this phase is 0.27 J/m² lower in r²SCAN+rVV10. ZrO2's free Pbcn crystal isn't quite a minimum in r²SCAN+rVV10. Any faces with which it leaves its phase are passed over, so its faces needn't be those that it has at other thicknesses.", "r²SCAN+rVV10": 6.9, "one-shot HSE06": 7.64}, {"member": "non-polar orthorhombic (Pbcn), (101)", "note": "It has left its phase, as it was cut. ZrO2's free Pbcn crystal isn't quite a minimum in r²SCAN+rVV10. A further search with PET-MAD did find a form that passes our marks. We set that aside, since its surface energy is well above like films'."}, {"member": "polar orthorhombic (Pca2₁), (011)", "note": "A film that we count as having left this phase is 0.49 J/m² lower in r²SCAN+rVV10. Its faces have over 11 μC/cm² of uncancelled charge. Any faces with which it leaves its phase are passed over, so its faces needn't be those that it has at other thicknesses."}, {"member": "polar orthorhombic (Pca2₁), (101)", "note": "It has left its phase, as it was cut, and its middle fits the polar orthorhombic (Pca2₁) crystal."}, {"member": "polar orthorhombic (Pca2₁), (110)", "r²SCAN+rVV10": 6.11, "one-shot HSE06": 6.86}, {"member": "tetragonal (P4₂/nmc), (100)", "r²SCAN+rVV10": 6.21, "one-shot HSE06": 6.93}, {"member": "tetragonal (P4₂/nmc), (112)", "note": "A film that we count as having left this phase is 0.14 J/m² lower in r²SCAN+rVV10. Any faces with which it leaves its phase are passed over, so its faces needn't be those that it has at other thicknesses.", "r²SCAN+rVV10": 7.08, "one-shot HSE06": 7.81}], "agreement": {"margin": 0.05, "one-shot HSE06 against r²SCAN+rVV10": {"on_each_member's_sign": {"agree": 12, "disagree": 0}, "on_each_pair's_order": {"agree": 57, "disagree": 0, "too_close_to_tell": 9}, "mean_difference": 0.734, "mean_absolute_difference_as_percent_of_the_mean_size": 11.5, "mean_absolute_difference_in_changes_between_members_as_percent_of_their_mean_size": 3.7}}}, {"quantity": "the mean surface stress, in N/m", "methods_and_checks": ["Single points, in VASP unless another code is named, on r²SCAN+rVV10 structures that the learned potential PET-MAD searched, at 0 K with static nuclei. One-shot HSE06 is HSE06's energy and levels on r²SCAN+rVV10's orbitals, without self-consistency. It hasn't been checked against measurements. A search with twice the effort, from another seed, found a lower form, by over 0.02 J/m², in 0 of 40 bare films that keep their phase. The largest gain was 0.00 J/m², or 0% of their mean surface energy. The records give the forms so found, but a film with no such start may have missed as much."], "members": [{"member": "antipolar orthorhombic (Pbca), (011)", "note": "It was cut through a plane of cations, which left at least one face grooved or stepped, with its outer plane only partly filled. Its layers here are equal groups of cations in order of their heights as cut, and one may span two planes.", "r²SCAN+rVV10": 1.59}, {"member": "antipolar orthorhombic (Pbca), (201)", "r²SCAN+rVV10": 3.11}, {"member": "antipolar orthorhombic (Pbca), (210)", "r²SCAN+rVV10": -1.0}, {"member": "cubic (Fm-3m), (110)", "note": "It keeps its phase only while its symmetry is held.", "r²SCAN+rVV10": 1.65}, {"member": "monoclinic (P2₁/c), (-101)", "r²SCAN+rVV10": -0.92}, {"member": "monoclinic (P2₁/c), (011)", "r²SCAN+rVV10": 0.4}, {"member": "monoclinic (P2₁/c), (101)", "r²SCAN+rVV10": 0.42}, {"member": "monoclinic (P2₁/c), (110)", "r²SCAN+rVV10": -0.55}, {"member": "non-polar orthorhombic (Pbcn), (011)", "note": "A film that we count as having left this phase is 0.27 J/m² lower in r²SCAN+rVV10. ZrO2's free Pbcn crystal isn't quite a minimum in r²SCAN+rVV10. Any faces with which it leaves its phase are passed over, so its faces needn't be those that it has at other thicknesses.", "r²SCAN+rVV10": -0.15}, {"member": "non-polar orthorhombic (Pbcn), (101)", "note": "It has left its phase, as it was cut. ZrO2's free Pbcn crystal isn't quite a minimum in r²SCAN+rVV10. A further search with PET-MAD did find a form that passes our marks. We set that aside, since its surface energy is well above like films'."}, {"member": "polar orthorhombic (Pca2₁), (011)", "note": "A film that we count as having left this phase is 0.49 J/m² lower in r²SCAN+rVV10. Its faces have over 11 μC/cm² of uncancelled charge. Any faces with which it leaves its phase are passed over, so its faces needn't be those that it has at other thicknesses."}, {"member": "polar orthorhombic (Pca2₁), (101)", "note": "It has left its phase, as it was cut, and its middle fits the polar orthorhombic (Pca2₁) crystal."}, {"member": "polar orthorhombic (Pca2₁), (110)", "r²SCAN+rVV10": -0.72}, {"member": "tetragonal (P4₂/nmc), (100)", "r²SCAN+rVV10": 1.63}, {"member": "tetragonal (P4₂/nmc), (112)", "note": "A film that we count as having left this phase is 0.14 J/m² lower in r²SCAN+rVV10. Any faces with which it leaves its phase are passed over, so its faces needn't be those that it has at other thicknesses.", "r²SCAN+rVV10": 1.61}]}, {"quantity": "the vacuum's level beside the polarisation's negative face, over that beside its positive one, in eV", "methods_and_checks": ["Single points, in VASP unless another code is named, on r²SCAN+rVV10 structures that the learned potential PET-MAD searched, at 0 K with static nuclei. One-shot HSE06 is HSE06's energy and levels on r²SCAN+rVV10's orbitals, without self-consistency. It hasn't been checked against measurements. A search with twice the effort, from another seed, found a lower form, by over 0.02 J/m², in 0 of 40 bare films that keep their phase. The largest gain was 0.00 J/m², or 0% of their mean surface energy. The records give the forms so found, but a film with no such start may have missed as much."], "members": [{"member": "polar orthorhombic (Pca2₁), (011)", "note": "A film that we count as having left this phase is 0.49 J/m² lower in r²SCAN+rVV10. Its faces have over 11 μC/cm² of uncancelled charge. Any faces with which it leaves its phase are passed over, so its faces needn't be those that it has at other thicknesses.", "r²SCAN+rVV10": 2.31, "r²SCAN": 2.3, "PBEsol": 2.06, "LDA": 2.08}, {"member": "polar orthorhombic (Pca2₁), (101)", "note": "It has left its phase, as it was cut, and its middle fits the polar orthorhombic (Pca2₁) crystal.", "r²SCAN+rVV10": 0.01, "r²SCAN": 0.01, "PBEsol": 0.01, "LDA": 0.01}], "agreement": {"margin": 0.05, "all methods": {"on_each_member's_sign": {"agree": 1, "disagree": 0, "too_close_to_tell": 1}, "on_each_pair's_order": {"agree": 1, "disagree": 0}}, "r²SCAN against r²SCAN+rVV10": {"on_each_member's_sign": {"agree": 1, "disagree": 0, "too_close_to_tell": 1}, "on_each_pair's_order": {"agree": 1, "disagree": 0}, "mean_difference": -0.005, "mean_absolute_difference_as_percent_of_the_mean_size": 0.4, "mean_absolute_difference_in_changes_between_members_as_percent_of_their_mean_size": 0.4}, "PBEsol against r²SCAN+rVV10": {"on_each_member's_sign": {"agree": 1, "disagree": 0, "too_close_to_tell": 1}, "on_each_pair's_order": {"agree": 1, "disagree": 0}, "mean_difference": -0.125, "mean_absolute_difference_as_percent_of_the_mean_size": 10.8, "mean_absolute_difference_in_changes_between_members_as_percent_of_their_mean_size": 10.9}, "LDA against r²SCAN+rVV10": {"on_each_member's_sign": {"agree": 1, "disagree": 0, "too_close_to_tell": 1}, "on_each_pair's_order": {"agree": 1, "disagree": 0}, "mean_difference": -0.115, "mean_absolute_difference_as_percent_of_the_mean_size": 9.9, "mean_absolute_difference_in_changes_between_members_as_percent_of_their_mean_size": 10.0}}}, {"quantity": "the polar shift in the film's middle, as a percentage of the crystal's", "methods_and_checks": ["Single points, in VASP unless another code is named, on r²SCAN+rVV10 structures that the learned potential PET-MAD searched, at 0 K with static nuclei. One-shot HSE06 is HSE06's energy and levels on r²SCAN+rVV10's orbitals, without self-consistency. It hasn't been checked against measurements. A search with twice the effort, from another seed, found a lower form, by over 0.02 J/m², in 0 of 40 bare films that keep their phase. The largest gain was 0.00 J/m², or 0% of their mean surface energy. The records give the forms so found, but a film with no such start may have missed as much."], "members": [{"member": "polar orthorhombic (Pca2₁), (011)", "note": "A film that we count as having left this phase is 0.49 J/m² lower in r²SCAN+rVV10. Its faces have over 11 μC/cm² of uncancelled charge. Any faces with which it leaves its phase are passed over, so its faces needn't be those that it has at other thicknesses.", "r²SCAN+rVV10": 63.0}, {"member": "polar orthorhombic (Pca2₁), (101)", "note": "It has left its phase, as it was cut, and its middle fits the polar orthorhombic (Pca2₁) crystal."}, {"member": "polar orthorhombic (Pca2₁), (110)", "r²SCAN+rVV10": 100.0}]}]}